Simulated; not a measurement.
{"property": "how strain changes a hop's barrier", "host": "zinc-blende AlAs", "formula": "AlAs", "defect": "an interstitial Ar", "symbol": "Ar_i", "method": "Plane-wave PAW DFT, in a supercell of 256 sites with one k-point away from Γ, Gaussian smearing of 0.01 eV and no symmetry, at 0 K and without vibrations, dispersion or spin–orbit coupling. The starts are the lowest form and the highest saddle of the lowest path for long-range travel that a search with elastic bands had found in r²SCAN, without strain and with an older build. r²SCAN relaxed the atoms to 0.005 eV/Å without strain, and to 0.01 at each strain of the series. The saddle, to twice those forces, came from a minimum-mode search that tested its curvature and order once but not its ends, and was mostly followed by relaxations across that mode and our own Newton steps along it. HSE06 and PBEsol each moved the atoms again, without strain. Each method has its own lattice and elastic constants, and its cutoff's middle is 450 eV in r²SCAN, 390 eV in HSE06 and 390 eV in PBEsol. Each relaxed cell was searched for lower electronic states. A strained one starts from the unstrained structure and magnetic order, so another form may come lower under strain. Dipoles come from the stress less the perfect supercell's, averaged over the defect's own symmetry.", "known_error": "This kind missed its check against measurements. The main methods missed five measured migration volumes, all small, by 93% of their mean size on average. Only one was in a host with a gap, germanium, where r²SCAN has the right sign but over twice the size. No saddle's anisotropy was checked. A migration volume can depend on the supercell's size, mostly in oxides and Ge. In r²SCAN a larger supercell changed 13 of 77 migration volumes by over 10% and 0.5 Å³, with a median of 19% among those. Ten of them were among the 32 in oxides, and two among the five in Ge.", "definitions": "Strain and stress are positive in tension. The conventional cell's a lies along x and its b in the plane of x and y, and tensors are listed as xx, yy, zz, yz, xz and xy. The elastic dipole is minus the formation energy's slope in the strain, with the atoms' chemical potentials fixed. The relaxation volume is that energy's slope in the pressure, where 1 Å³ is 6.24 meV/GPa. It's the crystal's change of volume at a fixed number of sites. An atom's listed neighbours are only its nearest, and may leave out bonds that are over about a tenth longer. The barrier is the saddle's energy over the lowest form's, which needn't lie beside it, and leaves out the defect's formation. The migration dipole is the saddle's less the mean over the lowest form's orientations, and a positive migration volume means that pressure raises the barrier. Under biaxial strain the crystal is a film on the named plane with a free face, and under uniaxial stress a bar along the named direction with free sides, both by linear elasticity. Slopes are for the printed orientation under each equivalent plane or direction. The series takes at each sign the one that lowers the energy most, as if the defect could turn, and does so for the form and the saddle separately, so it gives the easiest copy of this hop, which needn't be enough for long-range travel. The barrier's slopes hold only while a strain splits the lowest form's orientations by less than kT.", "notes": ["This charge needn't be the stable one at a given Fermi level."], "host_crystal": {"space_group": "F-43m", "a_b_c_Å": {"r²SCAN": [5.679, 5.679, 5.679], "HSE06": [5.683, 5.683, 5.683], "PBEsol": [5.674, 5.674, 5.674]}, "volume_per_atom_Å3": {"r²SCAN": 22.89, "HSE06": 22.94, "PBEsol": 22.84}, "bulk_modulus_GPa": {"r²SCAN": 76, "HSE06": 76, "PBEsol": 72}, "elastic_constants_in_r²SCAN_GPa": {"C11": 116, "C12": 55, "C44": 58}, "band_gap_eV": {"r²SCAN": 1.81, "HSE06": 2.09, "PBEsol": 1.34}, "gap_under_pressure_meV_per_GPa": {"r²SCAN": -19.6, "HSE06": -21.4, "PBEsol": -23.3}}, "lowest_form": {"charge": 0, "net_spin_μB": 0, "structure_in_r²SCAN": {"point_group_within_0.04_Å": "-43m", "in_words": "One Ar lies between the sites, with 4 Al at 2.61 Å and 6 As at 2.95 Å.", "nearest_atoms_Å": ["Ar 0.00 0.00 0.00", "Al 1.51 -1.51 1.51", "Al -1.51 1.51 1.51", "Al -1.51 -1.51 -1.51", "Al 1.51 1.51 -1.51", "As -2.95 0.00 0.00", "As 0.00 -2.95 0.00", "As 2.95 0.00 0.00", "As 0.00 2.95 0.00", "As 0.00 0.00 2.95", "As 0.00 0.00 -2.95"]}, "Bader_charges_and_volumes_in_r²SCAN": "Ar -0.24 e and 17.1 Å³; the perfect host's Al +2.11 e and 7.2 Å³; the perfect host's As -2.11 e and 38.6 Å³", "elastic_dipole_eV": {"r²SCAN": [11.7, 11.7, 11.7, 0.0, 0.0, 0.0], "HSE06": [11.4, 11.4, 11.4, 0.0, 0.0, 0.0], "PBEsol": [10.6, 10.6, 10.6, 0.0, 0.0, 0.0]}, "relaxation_volume_Å3": {"r²SCAN": 24.9, "HSE06": 24.2, "PBEsol": 23.7}}, "saddle": {"charge": 0, "net_spin_μB": 0, "structure_in_r²SCAN": {"point_group_within_0.04_Å": "m", "in_words": "One Ar lies between the sites, with 1 Al at 2.44 Å, 1 Al at 2.73 Å and 1 As at 2.91 Å. One Al has 3 As at 2.39 to 2.46 Å and 1 Ar at 2.44 Å, and lies 0.94 Å from a site of Al, which in the perfect crystal has 4 neighbours at a mean 2.46 Å. The host's other largest moves are As by 1.00 Å, Al by 0.32 Å, As by 0.31 Å and As by 0.31 Å.", "nearest_atoms_Å": ["Al 0.86 -0.04 0.86", "Ar -0.86 0.04 -0.86", "As 1.79 -2.04 1.79", "As -1.06 1.00 1.99", "As 1.99 1.00 -1.06", "Al -2.71 -0.75 -2.71", "As -1.64 -2.65 -1.64"]}, "Bader_charges_and_volumes_in_r²SCAN": "Ar -0.18 e and 20.3 Å³; Al +2.04 e and 8.3 Å³", "elastic_dipole_eV": {"r²SCAN": [13.9, 13.2, 13.9, 5.5, 3.4, 5.5], "HSE06": [13.6, 12.9, 13.6, 5.0, 3.2, 5.0], "PBEsol": [12.5, 11.8, 12.5, 4.1, 2.6, 4.1]}, "relaxation_volume_Å3": {"r²SCAN": 28.9, "HSE06": 28.3, "PBEsol": 27.2}}, "hop": {"largest_moves_between_its_ends": "Ar by (0.8, -2.1, 0.7) Å, As by (-0.9, -0.8, -0.9) Å and Al by (0.6, 0.7, 0.5) Å", "barrier_eV": {"r²SCAN": 1.14, "HSE06": 1.15, "PBEsol": 1.05}, "migration_dipole_eV": {"r²SCAN": [2.1, 1.5, 2.1, 5.5, 3.4, 5.5], "HSE06": [2.2, 1.4, 2.2, 5.0, 3.2, 5.0], "PBEsol": [1.8, 1.2, 1.8, 4.1, 2.6, 4.1]}, "migration_volume_Å3": {"r²SCAN": 4.0, "HSE06": 4.1, "PBEsol": 3.6}, "slopes_of_the_barrier": {"meV_per_%_of_biaxial_strain": {"(0 0 1), (1 0 0)": {"r²SCAN": -16, "HSE06": -15, "PBEsol": -11}, "(0 1 0)": {"r²SCAN": -28, "HSE06": -30, "PBEsol": -25}}, "meV_per_%_of_strain_under_uniaxial_stress": {"[1 1 0], [0 1 1]": {"r²SCAN": -63, "HSE06": -59, "PBEsol": -47}, "[1 -1 0], [0 1 -1]": {"r²SCAN": 48, "HSE06": 44, "PBEsol": 36}, "[1 0 -1]": {"r²SCAN": 20, "HSE06": 18, "PBEsol": 14}, "[1 0 1]": {"r²SCAN": -48, "HSE06": -47, "PBEsol": -39}}}, "classical_rates_with_an_assumed_prefactor_of_1e13_per_s": {"at_400_°C": {"log10_of_hops_per_s": {"r²SCAN": 4.5, "HSE06": 4.4, "PBEsol": 5.1}, "factor_at_1_GPa_of_pressure": {"r²SCAN": 0.65, "HSE06": 0.64, "PBEsol": 0.68}, "range_of_the_methods_in_decades": 0.8}}}, "agreement_of_the_methods": "Each of the defect's volumes and slopes has 3 methods. Of the 9 that aren't close to zero, they agree on every sign, and their range is a median 19% of the largest size. With r²SCAN in a supercell of 512 sites with its own shape and k-point, the migration volume is 4.2 Å³ against 4.0, which differs by 1% of the host's volume per atom. Its dipole's components change by up to 0.1 eV and its principal values by 0.3, of at most 11.4. The barrier there is 1.14 eV again.", "series_in_r²SCAN": {"hydrostatic_pressure": {"volume_change_%": [-1.5, 0.0, 1.5], "pressure_GPa": [1.17, 0.0, -1.1], "lowest_form": {"change_in_formation_energy_meV": [179, 0, -173], "mean_distance_from_Ar_to_its_4_nearest_Al_Å": [2.595, 2.608, 2.621]}, "saddle": {"change_in_formation_energy_meV": [207, 0, -203], "mean_distance_from_Ar_to_its_1_nearest_Al_Å": [2.424, 2.438, 2.452]}, "barrier_eV": [1.168, 1.14, 1.111]}, "biaxial_strain_on_(0 0 1)_unless_another_is_named": {"strain_%": [-2.0, -1.0, 0.0, 1.0, 2.0], "stress_GPa": [-2.55, -1.23, 0.0, 1.15, 2.24], "volume_change_per_unit_strain": 1.05, "lowest_form": {"change_in_formation_energy_meV": [263, 127, 0, -120, -232], "mean_distance_from_Ar_to_its_4_nearest_Al_Å": [2.59, 2.599, 2.608, 2.618, 2.627]}, "saddle": {"plane": ["(0 0 1)", "(0 0 1)", null, "(0 1 0)", "(0 1 0)"], "change_in_formation_energy_meV": [274, 138, 0, -157, -323], "mean_distance_from_Ar_to_its_1_nearest_Al_Å": [2.44, 2.436, 2.438, 2.463, 2.497]}, "barrier_eV": [1.152, 1.151, 1.14, 1.103, 1.049]}, "uniaxial_stress_along_[1 1 0]_unless_another_is_named": {"strain_%": [-1.0, 0.0, 1.0], "stress_GPa": [-1.2, 0.0, 1.15], "volume_change_per_unit_strain": 0.52, "lowest_form": {"change_in_formation_energy_meV": [61, 0, -61], "mean_distance_from_Ar_to_its_4_nearest_Al_Å": [2.604, 2.608, 2.613]}, "saddle": {"direction": ["[1 -1 0]", null, "[1 1 0]"], "change_in_formation_energy_meV": [11, 0, -127], "mean_distance_from_Ar_to_its_1_nearest_Al_Å": [2.428, 2.438, 2.43]}, "barrier_eV": [1.091, 1.14, 1.074]}}, "run_times": ["r²SCAN relaxation and search for lower states of the perfect supercell, in the DFT code, 2 runs (256 to 512 atoms): 180 to 805 s each on 32 vCPUs (AMD EPYC).", "r²SCAN relaxation and search for lower states, in the DFT code, 2 runs (257 to 513 atoms): 307 to 1,125 s each on 32 vCPUs (AMD EPYC 9755, Intel Xeon 6975P-C).", "r²SCAN relaxations and searches for lower states under strain of the perfect supercell, in the DFT code, 5 runs (256 atoms): 453 to 1,077 s each on 32 vCPUs (AMD EPYC).", "r²SCAN relaxations and searches for lower states under strain, in the DFT code (257 atoms): 2,286 s on 32 vCPUs (AMD EPYC 9755).", "r²SCAN saddle search and search for lower states, in the DFT code, 2 runs (257 to 513 atoms): 1,267 to 1,359 s each on 32 vCPUs (AMD EPYC 9755, Intel Xeon 6975P-C).", "r²SCAN saddle searches and searches for lower states under strain, in the DFT code (257 atoms): 2,836 s on 32 vCPUs (AMD EPYC 9755).", "HSE06 relaxation and search for lower states of the perfect supercell, in the DFT code (256 atoms): 62 s on one H200.", "HSE06 relaxation and search for lower states, in the DFT code (257 atoms): 61 s on one H100.", "HSE06 saddle search and search for lower states, in the DFT code (257 atoms): 92 s on one H100.", "PBEsol relaxation and search for lower states of the perfect supercell, in the DFT code (256 atoms): 256 s on 16 vCPUs (AMD EPYC).", "PBEsol relaxation and search for lower states, in the DFT code (257 atoms): 313 s on 16 vCPUs (Intel Xeon 6975P-C).", "PBEsol saddle search and search for lower states, in the DFT code (257 atoms): 1,684 s on 16 vCPUs (Intel Xeon 6975P-C)."]}